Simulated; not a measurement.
{"material": "amorphous Al₄₀Y₂₁Si₂₀Hf₁₉ oxynitride with 14% N", "family": "amorphous high-κ oxides", "design": {"base": "Al", "second": "Si", "second_percent": 20, "third": "Y", "third_percent": 21, "fourth": "Hf", "fourth_percent": 19, "nitrogen": 14}, "nominal_atomic_percent": {"Al": 15.48, "Hf": 7.35, "N": 8.58, "O": 52.72, "Si": 7.74, "Y": 8.13}, "method": "One cell of this glass, which learned potentials quenched from the melt and DFT then relaxed. One cell's values scatter about the glass's. Springs kept the hot anions from pairing. So fast a quench leaves more disorder than a real glass has, and the composition may really crystallise or unmix. VASP then calculated the cells in r²SCAN+rVV10 at one k-point, without spin. A cell counts as relaxed if no force is over 0.15 eV/Å. A learned potential proposes how the ions follow a strain or a field, and directions in which it slides are pinned. That can leave one cell's modulus a fifth too high. The moduli are Voigt's averages, an upper bound. Neighbours are counted within 1.32 times the cation's usual distance to its three nearest anions, and their means are over the cations. The mean bond length averages each kind of bond's median. The formation energy is from the elements' crystals and molecules, whose runs had their own cutoff and k-meshes, with no correction. The electrons' responses are plain r²SCAN's. The spectrum is of independent electrons on a finer mesh, with the empty bands raised by HSE06's shift. Tauc's line is fitted where α is 30,000 to 200,000 per cm, and no gap is given where it ends well below the cells' lowest transitions. The index is at 633 nm, from ε∞ in a finite field, with that spectrum's dispersion.", "check_against_measurements": {"summary": "Against measurements on dense films and bulk glasses of oxides and oxynitrides, this method's mean error, and its root-mean-square error in a change, were: density 1% low and 5% (45 cases); Young's modulus 18% low and 21% (29 cases); index 1% high and 3% (34 cases); dielectric constant κ 3% low and 37% (76 cases); Tauc gap 13% low and 23% (31 cases, and 1 with no value). Over amorphous materials of all sorts, they were 1% high and 2% for 50 bond lengths, and 1% high and 13% for 53 coordination numbers. No formation energy or thermal conductivity was compared.", "properties": {"density": {"bar": "met", "least_change_taken_as_resolved": "12%"}, "Young's modulus": {"bar": "missed, with an error in a change of 21% (23% among films), against a bar of 11% and 64% for predicting no change", "least_change_taken_as_resolved": "26%"}, "refractive index": {"bar": "missed, with an error in a change of 4.1% among films, against a bar of 3.5% and 19% for predicting no change", "least_change_taken_as_resolved": "7%"}, "dielectric constant κ": {"bar": "missed, with an error in a change of 37% (45% among films), against a bar of 15% and 90% for predicting no change", "least_change_taken_as_resolved": "57%"}, "Tauc gap": {"bar": "missed, with an error in a change of 23%, against a bar of 9% and 39% for predicting no change", "least_change_taken_as_resolved": "26%"}, "mean bond length": {"bar": "missed, with an error in a change of 2.7% among films, against a bar of 2% and 22% for predicting no change", "least_change_taken_as_resolved": "4%"}, "mean coordination number": {"bar": "missed, with an error in a change of 13% (15% among films), against a bar of 10% and 69% for predicting no change", "least_change_taken_as_resolved": "17%"}}}, "atoms_in_the_cell": {"Al": 15, "Hf": 7, "N": 9, "O": 51, "Si": 8, "Y": 8}, "density_g_per_cm3": 4.869, "youngs_modulus_gpa": 142.362, "mean_coordination": 5.105, "mean_bond_length_angstrom": 1.989, "formation_energy_ev_per_atom": -3.089, "static_dielectric_constant": 12.562, "refractive_index": 1.87, "tauc_gap_ev": 4.956, "bulk_modulus_gpa": 106.064, "shear_modulus_gpa": 55.771, "electronic_dielectric_constant": 3.409, "hse06_gap_between_levels_at_gamma_ev": 4.257, "failures": [], "structure_from_the_learned_potential": {"cubic_cell_side_angstrom": 10.649, "positions_angstrom": {"Al": [[8.947, 0.731, 6.458], [8.751, 7.042, 6.785], [0.721, 2.998, 6.277], [2.357, 0.114, 2.113], [8.975, 3.869, 7.324], [5.269, 4.86, 2.856], [10.57, 5.325, 4.874], [7.564, 6.677, 1.165], [2.189, 5.849, 3.246], [5.711, 7.096, 5.59], [4.412, 9.758, 4.383], [5.69, 0.394, 9.399], [4.774, 7.41, 2.183], [3.636, 1.722, 6.982], [1.476, 8.535, 3.953]], "Hf": [[4.346, 5.737, 8.581], [0.064, 9.151, 8.534], [10.189, 0.677, 3.605], [1.469, 6.918, 6.783], [3.917, 9.23, 7.532], [1.552, 0.013, 5.891], [4.449, 2.237, 3.44]], "N": [[6.072, 6.705, 9.316], [8.493, 5.612, 7.901], [7.209, 7.893, 6.259], [0.259, 5.332, 2.938], [10.315, 6.82, 5.881], [1.887, 8.933, 7.041], [2.681, 9.899, 3.73], [3.946, 0.449, 8.696], [6.061, 9.313, 8.758]], "O": [[0.297, 4.089, 7.816], [9.715, 2.218, 7.011], [10.355, 10.462, 7.027], [6.011, 6.125, 1.812], [4.634, 8.539, 5.754], [1.861, 1.863, 7.176], [2.778, 5.493, 7.298], [5.035, 3.442, 1.663], [4.628, 3.133, 7.514], [8.155, 5.648, 10.51], [1.233, 0.055, 9.235], [5.27, 5.806, 6.735], [8.925, 3.371, 9.221], [0.706, 8.008, 2.514], [8.798, 8.476, 8.101], [8.871, 7.002, 2.223], [3.698, 2.483, 5.249], [2.128, 6.967, 4.644], [0.702, 7.212, 8.711], [8.856, 10.449, 2.111], [0.334, 3.761, 0.641], [5.07, 6.207, 4.142], [3.685, 0.14, 6.09], [8.485, 3.952, 1.933], [2.344, 2.109, 10.131], [0.386, 6.526, 0.55], [2.892, 10.23, 0.505], [10.151, 2.606, 3.009], [2.894, 1.777, 2.273], [3.344, 4.492, 3.197], [0.237, 9.683, 4.576], [4.662, 8.192, 0.488], [5.323, 8.736, 3.15], [0.658, 1.617, 5.002], [3.597, 7.627, 8.739], [0.586, 0.248, 1.781], [7.282, 3.235, 6.698], [8.545, 1.027, 4.725], [10.137, 9.266, 10.522], [9.32, 4.24, 5.447], [3.169, 5.35, 10.217], [3.103, 6.82, 2.062], [7.539, 10.601, 7.05], [6.251, 0.679, 0.415], [6.308, 4.267, 9.041], [6.544, 1.802, 8.805], [7.136, 8.331, 0.569], [5.42, 0.538, 3.681], [9.405, 1.176, 10.622], [1.379, 4.391, 5.321], [5.903, 3.662, 4.037]], "Si": [[7.312, 5.641, 9.081], [6.212, 3.075, 7.876], [9.908, 10.529, 0.822], [7.329, 9.065, 7.493], [2.681, 0.54, 9.835], [10.438, 6.794, 2.026], [5.932, 8.166, 10.067], [10.147, 3.901, 2.044]], "Y": [[7.987, 3.122, 4.279], [10.249, 5.354, 9.522], [2.888, 3.615, 0.915], [2.429, 7.447, 0.041], [3.789, 4.648, 5.543], [6.686, 10.059, 2.065], [0.208, 2.15, 9.123], [7.62, 2.647, 0.081]]}}, "structure_relaxed_by_dft": {"cubic_cell_side_angstrom": 10.64, "positions_angstrom": {"Al": [[8.938, 0.739, 6.439], [8.753, 7.049, 6.769], [0.73, 2.993, 6.265], [2.349, 0.106, 2.121], [8.973, 3.878, 7.308], [5.256, 4.853, 2.836], [10.567, 5.338, 4.875], [7.555, 6.66, 1.167], [2.185, 5.846, 3.241], [5.704, 7.093, 5.568], [4.402, 9.761, 4.404], [5.691, 0.393, 9.409], [4.759, 7.399, 2.197], [3.639, 1.719, 6.983], [1.452, 8.526, 3.978]], "Hf": [[4.356, 5.695, 8.572], [0.063, 9.143, 8.515], [10.183, 0.675, 3.6], [1.496, 6.904, 6.796], [3.925, 9.214, 7.534], [1.57, 0.029, 5.877], [4.437, 2.235, 3.434]], "N": [[6.066, 6.698, 9.31], [8.489, 5.617, 7.882], [7.205, 7.889, 6.233], [0.264, 5.326, 2.935], [10.334, 6.837, 5.891], [1.889, 8.943, 7.041], [2.662, 9.903, 3.76], [3.946, 0.453, 8.696], [6.064, 9.309, 8.756]], "O": [[0.305, 4.092, 7.798], [9.709, 2.233, 6.973], [10.344, 10.479, 7.038], [5.997, 6.117, 1.799], [4.62, 8.523, 5.755], [1.866, 1.857, 7.17], [2.792, 5.457, 7.293], [5.028, 3.428, 1.659], [4.629, 3.131, 7.501], [8.159, 5.644, 10.498], [1.235, 0.04, 9.231], [5.269, 5.804, 6.716], [8.91, 3.364, 9.195], [0.685, 8.008, 2.537], [8.791, 8.472, 8.087], [8.848, 6.974, 2.249], [3.684, 2.471, 5.245], [2.132, 6.958, 4.644], [0.718, 7.202, 8.708], [8.841, 10.441, 2.105], [0.329, 3.765, 0.636], [5.06, 6.212, 4.112], [3.721, 0.136, 6.093], [8.475, 3.943, 1.938], [2.326, 2.105, 10.125], [0.379, 6.534, 0.555], [2.891, 10.215, 0.514], [10.159, 2.605, 3.004], [2.886, 1.768, 2.272], [3.338, 4.485, 3.191], [0.224, 9.684, 4.594], [4.659, 8.181, 0.488], [5.298, 8.731, 3.161], [0.656, 1.624, 4.995], [3.595, 7.601, 8.714], [0.584, 0.235, 1.783], [7.279, 3.23, 6.69], [8.537, 1.04, 4.709], [10.128, 9.244, 10.508], [9.295, 4.276, 5.434], [3.158, 5.335, 10.198], [3.089, 6.812, 2.053], [7.527, 10.596, 7.026], [6.25, 0.677, 0.437], [6.294, 4.281, 9.016], [6.534, 1.804, 8.813], [7.138, 8.317, 0.576], [5.411, 0.541, 3.69], [9.416, 1.173, 10.608], [1.376, 4.39, 5.312], [5.882, 3.667, 4.032]], "Si": [[7.315, 5.649, 9.068], [6.213, 3.069, 7.871], [9.901, 10.509, 0.822], [7.318, 9.058, 7.474], [2.675, 0.536, 9.832], [10.422, 6.792, 2.035], [5.933, 8.158, 10.064], [10.145, 3.903, 2.049]], "Y": [[7.972, 3.134, 4.273], [10.259, 5.347, 9.517], [2.872, 3.609, 0.913], [2.427, 7.44, 0.021], [3.796, 4.638, 5.528], [6.676, 10.038, 2.087], [0.201, 2.136, 9.095], [7.635, 2.636, 0.094]]}}, "run_times": ["melt and quench on the learned potential PET-MAD-S 1.6 (with VASP's single points, to correct its pressure), 6 runs (98 to 103 atoms): 3,002 to 8,423 s each on 4 vCPUs (AMD EPYC, Intel Xeon).", "r²SCAN+rVV10 relaxation in VASP, 6 runs (98 to 103 atoms): 328 to 904 s each on 16 vCPUs (AMD EPYC).", "r²SCAN response to a field in VASP, 4 runs (98 to 101 atoms): 1,043 to 3,684 s each on 16 vCPUs (AMD EPYC).", "r²SCAN+rVV10 force constants in VASP, 4 runs (98 to 101 atoms): 545 to 845 s each on 16 vCPUs (AMD EPYC, Intel Xeon).", "r²SCAN+rVV10 elastic constants in VASP, 6 runs (98 to 103 atoms): 620 to 1,821 s each on 16 vCPUs (AMD EPYC, Intel Xeon).", "HSE06 levels in VASP, 4 runs (98 to 101 atoms): 128 to 266 s each on 16 vCPUs (AMD EPYC, Intel Xeon).", "r²SCAN optical spectrum in VASP, 4 runs (98 to 101 atoms): 509 to 633 s each on 16 vCPUs (AMD EPYC)."]}